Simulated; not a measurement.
{"formula": "Ca4GdO(BO3)3", "space_group": "Cm", "property": "the elastic constants, and the bulk, shear and Young's moduli", "method": {"name": "small strains, starting from the crystal as relaxed in optB86b-vdW", "program": "VASP 6.6.1", "run_in": "optB86b-vdW", "as_run": ["VASP strained the relaxed crystal, in optB86b-vdW."], "in_general": "The cell is strained slightly along each independent direction, its atoms are relaxed, and the elastic constants are read from the stresses, in the ground state's own method and magnetic order. The moduli are Hill's means for a dense polycrystal at 0 K. They say how a perfect crystal gives at first, and nothing of when it yields or breaks. Our DFT code, VASP or ABINIT gives the forces and stresses, and our own scripts fit the constants to them. Outside our DFT code they also relax the atoms, and they correct VASP's stress for its cutoff."}, "notes": ["VASP strained the relaxed crystal, in optB86b-vdW."], "values": {"bulk_modulus_in_GPa": 104, "shear_modulus_in_GPa": 41, "Young's_modulus_in_GPa": 110}, "structure": {"cell": {"a": 8.073, "b": 16.017, "c": 3.544, "beta": 101.17}, "sites": [["Ca", "4b", 0, 0.1126, 0], ["Ca", "4b", 0.1227, 0.317, 0.3276], ["Gd", "2a", 0.3591, 0, 0.6709], ["B", "2a", 0.7337, 0, 0.3727], ["B", "4b", 0.3099, 0.1943, 0.7554], ["O", "2a", 0.1843, 0, 0.0908], ["O", "2a", 0.5585, 0, 0.2724], ["O", "4b", 0.1513, 0.172, 0.557], ["O", "4b", 0.32, 0.4249, 0.4225], ["O", "4b", 0.3291, 0.2689, 0.9545], ["O", "4b", 0.4484, 0.1425, 0.7509]], "relaxed_in": "optB86b-vdW", "starting_structure": "a measured one from the Crystallography Open Database"}, "notes_on_the_results": {"notes": ["Elastic constants in GPa (atoms relaxed under strains of about 1%, x along a and y in the plane of a and b): C₁₁ = 168, C₁₂ = 67.3, C₁₃ = 83.5, C₂₂ = 172, C₂₃ = 68.6, C₃₃ = 161, C₄₄ = 26.6, C₅₅ = 43.1, C₆₆ = 50.3, C₁₅ = 2.7, C₂₅ = −0.4, C₃₅ = 4.3, C₄₆ = 4.4.", "A polycrystal, by Hill's mean: bulk modulus 104 GPa, shear modulus 41.4 GPa, Young's modulus 110 GPa, Poisson's ratio 0.32."]}, "run_times": {"this_calculation": ["The learned potential PET-OMat, finite-difference Hessian to precondition DFT's relaxation, 9 runs (18 atoms): 11 to 15 s each on 4 vCPUs (AMD EPYC), summing to 2.0 min.", "VASP, optB86b-vdW relaxation in a fixed cell for the elastic constants, 9 runs (18 atoms, 81 k-points, spin-polarised): from 4.9 min (2 steps) to 16 min (5 steps) on 32 vCPUs, summing to 87 min.", "Together these used 46 vCPU-hours."]}}